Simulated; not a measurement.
{"formula": "Sc2Pd7Au3", "space_group": "Fmmm", "property": "plasma frequency and Fermi velocity", "method": {"name": "r²SCAN", "program": "Our DFT code and BoltzTraP2 26.3.1", "known_error": "In our tests on 28 metals, its plasma frequencies missed the measured ones by 13% in the median and were mostly too high, most of all in the magnets Fe and FeSn, at 1.7 and 2.6 times the measured."}, "notes": ["BoltzTraP2 interpolated the bands from 485 irreducible k-points. The sums over the Fermi surface are at 300 K, without spin–orbit coupling. The plasma frequency is Drude's, unscreened. All electrons are taken to have one mean free path λ, which isn't calculated. Correlations that make electrons heavier are left out."], "structure": {"cell": {"a": 5.764, "b": 7.777, "c": 17.283}, "sites": [["Sc", "8i", 0, 0, 0.1638], ["Pd", "4a", 0, 0, 0], ["Pd", "8f", 0.25, 0.25, 0.25], ["Pd", "16j", 0.25, 0.25, 0.0838], ["Au", "4b", 0, 0, 0.5], ["Au", "8i", 0, 0, 0.3336]], "relaxed_in": "r²SCAN", "starting_structure": "a calculated one from the Alexandria database"}, "values": {"plasma_frequency_eV": 3.65, "rms_fermi_velocity_1e5_m_per_s": 5.24, "resistivity_times_mean_free_path_1e-16_ohm_m2": 20.5, "lowest_plasma_frequency_eV": 2.67, "highest_plasma_frequency_eV": 4.11, "resistivity_times_mean_free_path_along_best_axis_1e-16_ohm_m2": 16.2, "resistivity_times_mean_free_path_along_worst_axis_1e-16_ohm_m2": 33.7}, "ground_state": {"method": "r²SCAN", "program": "our DFT code", "energy_above_hull_meV_per_atom": 49, "magnetic_order": "none"}, "repeats": [{"of": "a sum over the Fermi surface", "report": ["Fermi surface at 300 K, on the structure that our DFT code relaxed, by BoltzTraP2 on VASP's bands in r²SCAN without spin–orbit coupling.", "The plasma frequency is 4.10 eV along b, 4.01 along a and 2.67 along c, with a root mean square of 3.65. The root-mean-square velocity is 5.23 × 10⁵ m/s. On its own k-mesh and at 300 K, this sum has 0.30 states per eV and atom at the Fermi level.", "With one mean free path for all electrons, the resistivity times that path is 16.2 × 10⁻¹⁶ Ω m² along b, 18.2 along a and 33.7 along c, with a harmonic mean of 20.5.", "Each run chooses its own uniform k-mesh, which here has 3,072 points, so part of any difference from another run may be the mesh's."], "run_times": {"this_calculation": ["BoltzTraP2, band interpolation and Boltzmann transport, 3 runs (12 atoms, 6 bands): from 3 s (77 irreducible k-points) to 7 s (485 irreducible k-points) on 4 vCPUs (AMD EPYC), summing to 13 s."]}}], "notes_on_the_results": {"notes": ["The plasma frequency is 4.11 eV along b, 4.01 along a and 2.67 along c, with a root mean square of 3.65. On their own k-mesh, these sums have 0.30 states per eV and atom at the Fermi level.", "The resistivity times λ is 16.2 × 10⁻¹⁶ Ω m² along b, 18.3 along a and 33.7 along c, with a harmonic mean of 20.5."]}, "run_times": {"this_property": ["Our DFT code, r²SCAN single point with band energies, 5 runs (12 atoms, 256 k-points): from 15 s (bands at 77 k-points) to 45 s (bands at 485 k-points) on 16 vCPUs (Intel Xeon), summing to 2.6 min.", "BoltzTraP2, band interpolation and Boltzmann transport, 3 runs (12 atoms, 6 bands): from 3 s (77 irreducible k-points) to 4 s (485 irreducible k-points) on 4 vCPUs (AMD EPYC), summing to 10 s.", "Together these used 43 vCPU-minutes."]}}